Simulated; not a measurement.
{"formula": "OsOCl2", "space_group": "Immm", "property": "phonon spectrum", "method": {"name": "harmonic phonons by finite displacements in r²SCAN+rVV10", "program": "The DFT code for the forces and phonopy 4.13 for the interpolation, with our own scripts for the force constants and sums", "known_error": "In our tests of r²SCAN on magnetic insulators, mostly with a U, the highest optical frequency at Γ, without any longitudinal shift, was typically 1% from the measured one and at worst 35% (17 crystals), and the entropy, which lacks the spins' part, up to 22% too low (4)."}, "notes": ["The force constants are from frozen waves at 6 distinct wavevectors, on a superlattice that is at least 7 Å across.", "Its magnetic state has less symmetry than its space group, as has any distortion that comes with it, which can split modes, and where it makes two kinds of one named point, the softer is listed.", "The LO–TO splitting is from Born charges and ε∞ found by perturbation theory with PBEsol+U, on the crystal as relaxed in PBEsol+U, with a U of 2.5 eV on Os, so the longitudinal modes and the highest frequency are less sure than the rest.", "The optical frequencies at Γ are without the shift of the longitudinal modes.", "The sums over the modes are given whether or not the crystal survives to each temperature, and leave out anharmonicity, thermal expansion and the spins' part.", "An instability between the calculated wavevectors could be missed, as could a weak one to a uniform strain.", "The Debye temperature is that of a Debye spectrum with the same mean frequency, and can lie far from the usual one, which rests on the sound waves.", "A negative frequency is an imaginary one.", "Wavevectors q are in the reciprocal axes of the conventional cell.", "The values leave out spin–orbit coupling.", "The remaining notes are on the crystal's structure and ground state.", "Without a U, the gap in r²SCAN+rVV10 of a compound with moments on an open d shell can be several times too narrow.", "r²SCAN+rVV10 can choose the wrong magnetic order, or give one to a crystal that really has none."], "caution": "Some of these results are doubtful; see the notes after them.", "values": {"has_imaginary_modes": false, "highest_frequency_cm-1": 926, "optical_frequencies_at_gamma_cm-1": [145, 186, 274, 282, 301, 321, 459, 464, 818], "highest_longitudinal_frequency_at_gamma_cm-1": 871, "frequencies_at_zone_boundary_cm-1": {"q = (0, 0, 1)": [31, 40, 43, 133, 193, 290, 298, 300, 307, 462, 464, 818], "q = (0, 1/2, 1/2)": [80, 80, 111, 184, 264, 276, 282, 291, 308, 343, 344, 883], "q = (1/2, 0, 1/2)": [92, 103, 140, 164, 173, 270, 273, 304, 317, 459, 474, 816], "q = (1/2, 1/2, 0)": [111, 131, 184, 192, 251, 266, 272, 292, 309, 319, 364, 868]}, "dispersion_cm-1": {"(ζ, 0, 0)": {"ζ = 0": [0, 0, 0, 145, 186, 274, 301, 319, 321, 459, 469, 818], "ζ = 1/4*": [52, 84, 124, 156, 168, 260, 296, 301, 327, 459, 472, 817], "ζ = 1/2*": [92, 103, 140, 164, 173, 265, 283, 296, 319, 459, 474, 816], "ζ = 3/4*": [58, 83, 126, 148, 173, 284, 289, 299, 314, 461, 470, 817], "ζ = 1": [30, 38, 42, 133, 193, 290, 297, 300, 307, 462, 464, 818]}, "(0, ζ, 0)": {"ζ = 0": [0, 0, 0, 145, 187, 274, 282, 301, 321, 459, 464, 871], "ζ = 1/4*": [-21, 22, 133, 145, 206, 272, 278, 294, 314, 402, 408, 926], "ζ = 1/2*": [78, 80, 113, 184, 264, 275, 282, 291, 308, 343, 344, 883], "ζ = 3/4*": [-27, 35, 135, 143, 211, 284, 288, 289, 304, 402, 408, 925], "ζ = 1": [31, 40, 43, 133, 193, 290, 298, 300, 307, 462, 464, 818]}, "(0, 0, ζ)": {"ζ = 0": [0, 0, 0, 145, 186, 282, 282, 301, 321, 461, 464, 818], "ζ = 1/4*": [11, 16, 17, 143, 188, 283, 284, 301, 320, 462, 464, 818], "ζ = 1/2*": [21, 28, 31, 139, 190, 285, 289, 300, 317, 462, 464, 818], "ζ = 3/4*": [28, 37, 40, 135, 192, 288, 295, 299, 311, 462, 464, 818], "ζ = 1": [31, 40, 43, 133, 193, 290, 298, 300, 307, 462, 464, 818]}}, "density_of_states": {"bin_width_cm-1": 50, "percent_of_modes": [3, 9, 12, 14, 3, 25, 11, 6, 5, 4, 0, 0, 0, 0, 0, 0, 1, 4, 3]}, "mean_frequency_cm-1": 293, "mean_frequency_by_element_cm-1": {"Os": 164, "O": 540, "Cl": 235}, "debye_temperature_of_the_mean_frequency_K": 563, "widest_gap_cm-1": 342, "branch_groups": [{"branches": 11, "range_cm-1": [0, 474], "kinetic_energy_percent": {"Cl": 55, "Os": 27, "O": 19}}, {"branches": 1, "range_cm-1": [816, 926], "kinetic_energy_percent": {"O": 95}}], "zero_point_energy_meV_per_atom": 54.6, "vibrational_free_energy_meV_per_atom": {"50 K": 54, "100 K": 52, "200 K": 39, "298 K": 18, "600 K": -87, "1000 K": -281}, "vibrational_entropy_J_per_K_mol_atoms": {"50 K": 2.4, "100 K": 7.2, "200 K": 17.0, "298 K": 24.7, "600 K": 40.3, "1000 K": 52.6}, "isochoric_heat_capacity_J_per_K_mol_atoms": {"50 K": 4.1, "100 K": 10.4, "200 K": 17.7, "298 K": 20.7, "600 K": 23.6, "1000 K": 24.4}, "isochoric_specific_heat_at_298_K_J_per_g_K": 0.298, "mean_on_site_force_constant_N_per_m": {"Os": 476, "O": 334, "Cl": 128}, "rms_displacement_along_one_axis_at_298_K_Å": null, "rms_displacement_along_one_axis_at_0_K_Å": null, "rms_displacement_by_axis_at_298_K_Å": null}, "structure": {"cell": {"a": 3.59, "b": 3.694, "c": 10.991}, "sites": [["Os", "2a", 0, 0, 0], ["O", "2d", 0.5, 0, 0.5], ["Cl", "4j", 0.5, 0, 0.1435]], "relaxed_in": "r²SCAN+rVV10", "starting_structure": "a calculated one from the Materials Project"}, "ground_state": {"method": "r²SCAN+rVV10", "program": "dft", "energy_above_hull_meV_per_atom": 0, "magnetic_order": "antiferromagnetic"}, "notes_on_the_results": {"notes": ["No mode is imaginary at the wavevectors that were calculated. Between them the interpolation dips to 31i cm⁻¹ in a few modes, which is probably its own error. Calculated directly at q = (0, 1/4, 3/4), where it gave 25i, the lowest mode is 39 cm⁻¹.", "The zone's boundary is listed only where a wave doubles the cell. The softest mode there has 72% of its kinetic energy on Os and 22% on Cl, and moves the atoms mostly along b.", "The displacements are unsettled and may be far off, and the sums at 50 to 200 K are less sure than the rest, since they rest on the longest waves, which the interpolation makes too soft.", "The forces are those of its calculated antiferromagnetic order at 0 K.", "The dispersion's lines are in the reciprocal axes of the conventional cell, and run from Γ up to the wave that doubles the primitive cell. A point with * is interpolated, which is least sure for the lowest branches, and can make a real mode imaginary. At ζ = 0 the longitudinal modes have their shift for that direction. On a superlattice under 10 Å across, a low mode with * can be off by half or more, as one was in our test of HfVGe. The moments make some equivalent directions unlike. Each line is only one of those, and its indices don't say which. Here the interpolation may well make the lowest modes too soft.", "The remaining notes are on the crystal's structure and ground state.", "The ground state leaves out spin–orbit coupling, which is strong on Os, and can change or remove the moments, and with them the order and any gap.", "By the formula's charges, its Os has four 5d electrons, and in an octahedron spin–orbit coupling usually leaves such an ion with no moment (J = 0). So the real crystal may well have no moments on Os, and no order of them. In our tests K₂OsBr₆ and Ba₂YIrO₆ kept their moments even with the coupling, though both are really non-magnetic (Warzanowski et al., doi:10.1103/PhysRevB.108.125120, 2023; and Hammerath et al., arXiv:1707.06027, 2017)."]}, "run_times": {"this_property": ["r²SCAN+rVV10 single point, 49 runs (spin-polarised): from 17 s (8 atoms, 384 k-points) to 66 s (32 atoms, 112 k-points) on 16 vCPUs (AMD EPYC), summing to 26 min.", "PBEsol+U single point, 5 runs (8 atoms, spin-polarised): from 5 s (36 k-points, light settings) to 19 s (288 k-points) on 4 vCPUs (AMD EPYC), summing to 46 s.", "PBEsol+U search for the lowest filling of the orbitals, 2 runs (8 atoms, 3×3×3 k-mesh, spin-polarised, light settings): 3 to 6 s each on 4 vCPUs (AMD EPYC).", "PBEsol+U relaxation, 2 runs (8 atoms, spin-polarised): 16 s (60 k-points, 5 steps) and 20 s (81 k-points, 8 steps) on 4 vCPUs (AMD EPYC).", "PBEsol+U relaxation, 2 runs (8 atoms, spin-polarised): 9 s (120 k-points, 3 steps) and 13 s (288 k-points, 4 steps) on 16 vCPUs (AMD EPYC).", "PBEsol+U single point with band energies, 2 runs (8 atoms, 288 k-points, spin-polarised): 11 s (bands at 51 k-points) and 16 s (bands at 267 k-points) on 16 vCPUs (AMD EPYC).", "PBEsol+U single point with band energies (8 atoms, 288 k-points, bands at 47 k-points, spin-polarised): 19 s on 4 vCPUs (AMD EPYC).", "PBEsol+U DFPT permittivity and Born charges with their ground state (8 atoms, 144 k-points, 594-point k-mesh for the density and further k-points of its own for the field's response, spin-polarised): 75 s on 16 vCPUs (AMD EPYC).", "phonopy, phonon spectrum and thermal properties from given force constants (4 atoms): 2 s on 4 vCPUs (AMD EPYC).", "phonopy, phonon density of states from given force constants (4 atoms): 2 s on 4 vCPUs (AMD EPYC).", "phonopy, phonon dispersion from given force constants (4 atoms): 1 s on 4 vCPUs (AMD EPYC).", "Together these used 7.5 vCPU-hours."]}}